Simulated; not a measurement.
{"material": "amorphous Hf₀.₅Mg₀.₅O₀.₉₁N₀.₃₉ on GaN", "family": "amorphous insulators on GaN and silicon carbide", "design": {"channel": "GaN", "host": "Hf", "guest": "Mg", "share": 0.5, "nitrogen": 0.3}, "what": "one cell of amorphous Hf₀.₅Mg₀.₅O₀.₉₁N₀.₃₉", "formula": "Hf25Mg25N20O45", "method": "Quenched from the melt with the learned potential PET-MAD, which also gave the vibrations, and relaxed with its cell in r²SCAN (our DFT code). The gap with vibrations is from one snapshot, so its difference from the gap at rest is noisy. A gap is at Γ. It passes over one filled level for every 20 anions, and up to as many empty ones that are spread over fewer than ten atoms. The optical permittivity is from r²SCAN in VASP.", "check_against_measurements": {"summary": "Barriers for holes were compared with 18 photoemission values from three groups, mostly of simple oxides on GaN. A change of insulator within one group's values was 0.63 eV off, against 1.03 eV for predicting no change, but among the metal oxides alone it was hardly better than predicting no change. Barriers for electrons failed the same check (1.6 eV off, no better than no change), and oxynitrides, the interface's own dipole and the other properties are unchecked.", "properties": {"barrier for holes": {"bar": "missed, with an error in a change of 0.63 eV, where 0.5 was allowed and predicting no change gives 1.03", "least_change_taken_as_resolved": "0.65 eV"}}, "failed": {"barrier for electrons": "an error in a change of 1.63 eV, against a bar of 0.50 and 1.60 for predicting no change"}}, "known_limit": "Against 12 measured cases on GaN and SiC, ten of this method's conduction edges were within about 0.8 eV, as often high as low. MgO's was about 3 eV too low, and that of an oxide of Al and Ti 1.5 eV too high. So a change in the barrier for electrons between insulators was no better than predicting none.", "caveats": ["By our own rule, a cell is partly crystallised if its cations' strongest Bragg peak is over half a perfect crystal's. Glassy ones have 0.15 to 0.4 of it, and some lie between.", "The hybrid's gaps of these glasses can miss those of real films by about 2 eV either way. Silica's is 9.9 eV against a measured 8.9 (Afanas'ev and Stesmans, 2000), and MgO's barriers on GaN are 2.3 eV for holes and 0.1 for electrons, against a measured 1.2 and 2.8 (Supardan and colleagues, 2019)."], "quench_ps": 14.7, "partly_crystallised": false, "density_g_cm3": 6.783, "optical_permittivity_zz": 4.189, "gap_ev": {"r2scan": 3.088, "hse06": 3.851, "dielectric_dependent_pbe0": 4.486, "dielectric_dependent_pbe0_with_vibrations": 4.392}, "cations": {"Hf": {"anions_around": 5.8, "median_bond_angstrom": 2.12}, "Mg": {"anions_around": 4.56, "median_bond_angstrom": 2.051}}, "largest_force_left_ev_angstrom": 0.038, "structure_from_learned_potential": {"lattice_angstrom": [[11.394, 0.0, 0.0], [0.0, 11.394, 0.0], [0.0, 0.0, 11.394]], "sites_fractional": [["Hf", 0.9775, 0.1792, 0.8021], ["O", 0.0517, 0.2152, 0.6207], ["O", 0.9964, 0.7743, 0.2946], ["O", 0.5485, 0.5126, 0.3619], ["N", 0.1036, 0.445, 0.715], ["O", 0.0854, 0.7155, 0.7232], ["Hf", 0.9503, 0.7104, 0.1264], ["Hf", 0.3313, 0.2393, 0.424], ["N", 0.6281, 0.2468, 0.7479], ["Mg", 0.636, 0.8932, 0.5247], ["N", 0.8216, 0.0718, 0.7415], ["O", 0.684, 0.1431, 0.2725], ["Mg", 0.3949, 0.8993, 0.1898], ["Mg", 0.3606, 0.8409, 0.897], ["Mg", 0.9306, 0.4414, 0.0955], ["O", 0.9713, 0.345, 0.3938], ["O", 0.93, 0.5815, 0.9821], ["Mg", 0.9768, 0.1719, 0.0914], ["Mg", 0.0508, 0.9453, 0.2721], ["O", 0.0781, 0.96, 0.4488], ["Hf", 0.7062, 0.4179, 0.7258], ["Hf", 0.2894, 0.646, 0.0558], ["N", 0.9158, 0.0663, 0.2323], ["O", 0.5074, 0.7762, 0.5054], ["Hf", 0.7397, 0.1659, 0.62], ["Hf", 0.1755, 0.3427, 0.0086], ["O", 0.8558, 0.2928, 0.1413], ["N", 0.2976, 0.1522, 0.5829], ["O", 0.8605, 0.1515, 0.4827], ["N", 0.3273, 0.3477, 0.2656], ["O", 0.2083, 0.5046, 0.9522], ["N", 0.3866, 0.3315, 0.7334], ["Mg", 0.8535, 0.6313, 0.6007], ["O", 0.3706, 0.0465, 0.0857], ["Hf", 0.0925, 0.8389, 0.8681], ["Mg", 0.6262, 0.3782, 0.4594], ["O", 0.2252, 0.3773, 0.5002], ["N", 0.5772, 0.9379, 0.1885], ["O", 0.9132, 0.7956, 0.5669], ["Hf", 0.9496, 0.3603, 0.5877], ["Hf", 0.1446, 0.3644, 0.3165], ["O", 0.3459, 0.2778, 0.9767], ["Mg", 0.038, 0.1253, 0.4702], ["N", 0.3276, 0.6075, 0.6778], ["N", 0.4432, 0.0965, 0.8222], ["N", 0.7681, 0.6285, 0.4316], ["Mg", 0.8568, 0.7795, 0.4003], ["Hf", 0.6006, 0.6235, 0.4822], ["O", 0.6574, 0.6775, 0.961], ["O", 0.9742, 0.5292, 0.5421], ["Hf", 0.294, 0.1073, 0.9386], ["Hf", 0.218, 0.3052, 0.6721], ["Mg", 0.4549, 0.4933, 0.7092], ["Mg", 0.8089, 0.6663, 0.8881], ["O", 0.6093, 0.4615, 0.1436], ["Hf", 0.4343, 0.4865, 0.2238], ["N", 0.2282, 0.7295, 0.9075], ["O", 0.4499, 0.8397, 0.751], ["Mg", 0.2751, 0.1455, 0.2026], ["Hf", 0.0894, 0.8384, 0.5778], ["Hf", 0.1942, 0.5896, 0.7914], ["O", 0.116, 0.5415, 0.3583], ["Hf", 0.8469, 0.2243, 0.3152], ["O", 0.1712, 0.1859, 0.8137], ["O", 0.7654, 0.3478, 0.5625], ["O", 0.0151, 0.322, 0.9405], ["O", 0.2642, 0.9091, 0.5909], ["N", 0.7967, 0.8276, 0.1236], ["O", 0.5094, 0.2524, 0.476], ["N", 0.5925, 0.0529, 0.5905], ["N", 0.3414, 0.6385, 0.2421], ["O", 0.4126, 0.5202, 0.0483], ["N", 0.0472, 0.953, 0.715], ["O", 0.0268, 0.8569, 0.0328], ["O", 0.2049, 0.7152, 0.4939], ["Mg", 0.5447, 0.067, 0.0621], ["Mg", 0.678, 0.3012, 0.1537], ["N", 0.649, 0.9656, 0.9336], ["Mg", 0.7172, 0.5234, 0.2685], ["Mg", 0.1571, 0.5429, 0.5352], ["Mg", 0.2136, 0.037, 0.7008], ["O", 0.6955, 0.8476, 0.6807], ["O", 0.1613, 0.1645, 0.0647], ["Mg", 0.5525, 0.1049, 0.3778], ["Mg", 0.8735, 0.9353, 0.9971], ["O", 0.613, 0.2191, 0.0107], ["O", 0.0885, 0.3886, 0.1524], ["O", 0.2344, 0.8838, 0.2784], ["O", 0.3869, 0.0834, 0.3404], ["O", 0.8905, 0.8188, 0.8572], ["O", 0.5729, 0.4525, 0.8528], ["O", 0.1286, 0.6664, 0.1382], ["O", 0.7456, 0.9065, 0.3998], ["Hf", 0.1904, 0.7013, 0.3051], ["Hf", 0.5771, 0.9602, 0.7674], ["O", 0.8223, 0.5573, 0.7562], ["N", 0.8732, 0.3154, 0.7533], ["Mg", 0.2538, 0.9953, 0.4221], ["N", 0.5987, 0.5056, 0.6086], ["Hf", 0.865, 0.9034, 0.7095], ["O", 0.2322, 0.9583, 0.866], ["Hf", 0.3652, 0.7654, 0.6081], ["Hf", 0.4989, 0.2895, 0.8798], ["Mg", 0.7337, 0.1408, 0.8979], ["Hf", 0.4635, 0.1807, 0.6513], ["N", 0.1673, 0.1823, 0.3504], ["O", 0.88, 0.5622, 0.2117], ["O", 0.7278, 0.3588, 0.3227], ["O", 0.4266, 0.7872, 0.0465], ["Hf", 0.7517, 0.9705, 0.242], ["Mg", 0.959, 0.4601, 0.8382], ["O", 0.9044, 0.1022, 0.9512], ["Mg", 0.5726, 0.5409, 0.9976], ["Hf", 0.6249, 0.828, 0.0491], ["Mg", 0.9371, 0.5306, 0.3733]]}, "structure_after_r2scan": {"lattice_angstrom": [[11.302, -0.212, 0.158], [-0.212, 11.417, -0.031], [0.158, -0.031, 11.521]], "sites_fractional": [["Hf", 0.9725, 0.1798, 0.8018], ["O", 0.0487, 0.213, 0.6249], ["O", 0.9959, 0.7789, 0.293], ["O", 0.558, 0.5329, 0.3653], ["N", 0.0985, 0.4392, 0.7226], ["O", 0.0875, 0.7139, 0.7188], ["Hf", 0.9487, 0.7092, 0.1279], ["Hf", 0.3286, 0.2502, 0.4184], ["N", 0.6265, 0.2462, 0.746], ["Mg", 0.634, 0.9009, 0.5223], ["N", 0.8169, 0.0714, 0.7411], ["O", 0.6812, 0.1305, 0.2806], ["Mg", 0.3958, 0.8709, 0.1861], ["Mg", 0.3573, 0.8432, 0.8916], ["Mg", 0.9407, 0.4382, 0.0972], ["O", 0.9722, 0.3466, 0.3912], ["O", 0.9308, 0.5788, 0.984], ["Mg", 0.9729, 0.1692, 0.0899], ["Mg", 0.0454, 0.9511, 0.2822], ["O", 0.0786, 0.9654, 0.4548], ["Hf", 0.706, 0.4181, 0.725], ["Hf", 0.2863, 0.6439, 0.0492], ["N", 0.9112, 0.0624, 0.2313], ["O", 0.5092, 0.7751, 0.5054], ["Hf", 0.7443, 0.1703, 0.6216], ["Hf", 0.1748, 0.3341, 0.9892], ["O", 0.8561, 0.2905, 0.1448], ["N", 0.2925, 0.1566, 0.5805], ["O", 0.8618, 0.1522, 0.4812], ["N", 0.3325, 0.3812, 0.2894], ["O", 0.216, 0.4996, 0.9437], ["N", 0.3853, 0.3307, 0.7348], ["Mg", 0.8698, 0.6281, 0.6055], ["O", 0.3661, 0.032, 0.0817], ["Hf", 0.0896, 0.8337, 0.8649], ["Mg", 0.6303, 0.3861, 0.4638], ["O", 0.2124, 0.3773, 0.5049], ["N", 0.5744, 0.9251, 0.1816], ["O", 0.9139, 0.7971, 0.5719], ["Hf", 0.9583, 0.3623, 0.5884], ["Hf", 0.1471, 0.3702, 0.3067], ["O", 0.3459, 0.2725, 0.9763], ["Mg", 0.0404, 0.1317, 0.4703], ["N", 0.3235, 0.6031, 0.6656], ["N", 0.4362, 0.0956, 0.8167], ["N", 0.7836, 0.6196, 0.4396], ["Mg", 0.8625, 0.7771, 0.4077], ["Hf", 0.6156, 0.6309, 0.4926], ["O", 0.6568, 0.6727, 0.9569], ["O", 0.9889, 0.53, 0.5428], ["Hf", 0.2893, 0.1009, 0.9451], ["Hf", 0.2168, 0.3071, 0.6724], ["Mg", 0.4535, 0.4942, 0.7096], ["Mg", 0.8125, 0.6609, 0.8918], ["O", 0.612, 0.4673, 0.1479], ["Hf", 0.4393, 0.5128, 0.232], ["N", 0.2237, 0.7256, 0.9039], ["O", 0.4463, 0.8407, 0.7448], ["Mg", 0.2606, 0.0998, 0.2086], ["Hf", 0.0909, 0.8436, 0.581], ["Hf", 0.1913, 0.5871, 0.7862], ["O", 0.1223, 0.5473, 0.3523], ["Hf", 0.8422, 0.2199, 0.3145], ["O", 0.1676, 0.1914, 0.8224], ["O", 0.771, 0.3524, 0.5619], ["O", 0.0047, 0.3179, 0.9427], ["O", 0.2682, 0.913, 0.5936], ["N", 0.795, 0.8211, 0.1195], ["O", 0.5063, 0.2629, 0.4801], ["N", 0.5911, 0.0603, 0.5832], ["N", 0.3478, 0.6707, 0.236], ["O", 0.4108, 0.5228, 0.0589], ["N", 0.0466, 0.953, 0.7179], ["O", 0.0286, 0.8512, 0.0293], ["O", 0.2072, 0.7242, 0.4875], ["Mg", 0.5406, 0.0601, 0.0688], ["Mg", 0.6757, 0.3053, 0.1542], ["N", 0.639, 0.9652, 0.9271], ["Mg", 0.7216, 0.5222, 0.2726], ["Mg", 0.1696, 0.5478, 0.5261], ["Mg", 0.2173, 0.0398, 0.7062], ["O", 0.6904, 0.8528, 0.6732], ["O", 0.157, 0.1566, 0.0652], ["Mg", 0.5516, 0.1153, 0.395], ["Mg", 0.8808, 0.9318, 0.0016], ["O", 0.6104, 0.2154, 0.0131], ["O", 0.1032, 0.3861, 0.1415], ["O", 0.2297, 0.9047, 0.2739], ["O", 0.3891, 0.0948, 0.3425], ["O", 0.8862, 0.8181, 0.8573], ["O", 0.5741, 0.4483, 0.855], ["O", 0.1295, 0.6684, 0.1382], ["O", 0.7426, 0.8886, 0.3952], ["Hf", 0.1883, 0.7124, 0.3012], ["Hf", 0.5721, 0.9671, 0.7629], ["O", 0.8282, 0.5548, 0.7587], ["N", 0.8689, 0.3122, 0.7498], ["Mg", 0.2586, 0.0033, 0.4338], ["N", 0.602, 0.5063, 0.6107], ["Hf", 0.8602, 0.904, 0.7136], ["O", 0.2286, 0.9558, 0.8642], ["Hf", 0.3636, 0.7664, 0.6037], ["Hf", 0.5004, 0.2823, 0.8784], ["Mg", 0.7312, 0.1321, 0.9031], ["Hf", 0.4593, 0.1862, 0.6464], ["N", 0.1687, 0.188, 0.3433], ["O", 0.8873, 0.5573, 0.2147], ["O", 0.7215, 0.3539, 0.3222], ["O", 0.4274, 0.7817, 0.0296], ["Hf", 0.7456, 0.9584, 0.2417], ["Mg", 0.9533, 0.4531, 0.8413], ["O", 0.8998, 0.0971, 0.952], ["Mg", 0.5722, 0.5345, 0.9997], ["Hf", 0.6219, 0.824, 0.0379], ["Mg", 0.9407, 0.5278, 0.3772]]}, "run_times": ["r²SCAN and HSE06 on the channel's crystal in our DFT code (4 atoms): 11 s on 16 vCPUs (Intel Xeon).", "melt, quench and vibrations of the glass with PET-MAD, 6 runs (115 atoms): 2,309 to 3,335 s each on 4 vCPUs (AMD EPYC).", "r²SCAN relaxation of the glass in our DFT code, 6 runs (115 atoms): 183 to 632 s each on 16 vCPUs (AMD EPYC, Intel Xeon).", "levels of the glass in our DFT code, once with HSE06 and twice with dielectric-dependent PBE0, 6 runs (115 atoms): 439 to 1,338 s each on 16 vCPUs (AMD EPYC, Intel Xeon).", "melt and quench of the insulator on the channel with PET-MAD, 10 runs (296 atoms): 740 to 1,300 s each on 16 vCPUs (AMD EPYC, Intel Xeon).", "r²SCAN relaxation of the stack in our DFT code, 10 runs (386 atoms): 496 to 1,217 s each on 16 vCPUs (AMD EPYC, Intel Xeon)."]}